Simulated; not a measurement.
{"formula": "VPt2Ag", "space_group": "P4/mmm", "property": "magnetic ordering temperature, exchange couplings and magnons", "method": {"name": "r²SCAN linear response, with a classical Monte Carlo", "program": "The DFT code and UppASD 6.0.2"}, "notes": ["The spins are turned slightly, with all the electrons free to relax, and the energy is mapped on E = −Σ J e·e over pairs of unit vectors, so a positive J favours parallel spins.", "The response is on a k-mesh of 900 points, with 92 empty bands and a smearing of 0.1 eV.", "The model leaves out anisotropy, which can hold a collinear order against a small gain.", "The Curie–Weiss temperature is much rougher than an ordering temperature, and can have the wrong sign where couplings compete.", "A coupling's neighbours are the number of such pairs that an atom of its first site has, on average.", "The values leave out spin–orbit coupling.", "The remaining notes are on the crystal's structure and ground state.", "r²SCAN can give a metal moments that are too large, or that the real one lacks, and can choose the wrong order."], "caution": "Some of these results are doubtful; see the notes after them.", "values": {"neel_temperature_K": null, "mean_field_temperature_K": null, "curie_weiss_temperature_K": -368, "model_keeps_the_order": false, "magnon_bandwidth_meV": null, "mean_spins_with_what_they_induce_μB": {"V": 1.46}, "chief_couplings": [{"pair": "V–V", "distance_Å": 2.79, "neighbours": 2, "spins": "opposed", "J_meV": -42.3}, {"pair": "V–V", "distance_Å": 2.79, "neighbours": 2, "spins": "parallel", "J_meV": 8.3}, {"pair": "V–V", "distance_Å": 3.94, "neighbours": 4, "spins": "opposed", "J_meV": -5.0}, {"pair": "V–V", "distance_Å": 5.58, "neighbours": 2, "spins": "parallel", "J_meV": -8.2}, {"pair": "V–V", "distance_Å": 5.58, "neighbours": 2, "spins": "parallel", "J_meV": 4.7}, {"pair": "V–V", "distance_Å": 6.23, "neighbours": 4, "spins": "opposed", "J_meV": -1.0}, {"pair": "V–V", "distance_Å": 6.23, "neighbours": 4, "spins": "parallel", "J_meV": 0.3}, {"pair": "V–V", "distance_Å": 8.36, "neighbours": 4, "spins": "half opposed", "J_meV": 1.3}, {"pair": "V–V", "distance_Å": 9.63, "neighbours": 4, "spins": "opposed", "J_meV": -1.2}, {"pair": "V–V", "distance_Å": 9.63, "neighbours": 4, "spins": "opposed", "J_meV": -0.7}]}, "structure": {"cell": {"a": 2.788, "c": 7.855}, "sites": [["V", "1a", 0, 0, 0], ["Pt", "2h", 0.5, 0.5, 0.2257], ["Ag", "1b", 0, 0, 0.5]], "relaxed_in": "r²SCAN", "starting_structure": "a calculated one from the Alexandria database"}, "ground_state": {"method": "r²SCAN", "program": "dft", "energy_above_hull_meV_per_atom": 46, "magnetic_order": "antiferromagnetic"}, "notes_on_the_results": {"notes": ["In this calculation it is a metal.", "All of one atom's couplings add up to: V +122 meV. In such a sum each counts as positive where it favours this order. The model fades them out between 7 and 14 Å, and each sum is of the faded ones, though the chief couplings are given whole. Pairs that the crystal's symmetry relates have different couplings in this order, which no Heisenberg model on a rigid lattice would give. One cause may be that the order strains the cell, so that the pairs' lengths differ from those listed by up to 0.04 Å. The couplings are therefore averaged for all but the magnons, and then add up to: V +16.6 meV. In the model, parallel spins lie 56 meV per spin above this order, with the structure held.", "Cooled in UppASD, the model ends in a spiral or canted state, 16 meV per spin below this order. That gain is 65.5% of the cooled state's energy. In that state the V–V pairs at 2.79 Å that are parallel in this order have a mean cosine of −0.71, and the V–V pairs at 3.94 Å that are opposed in this order have a mean cosine of +0.71.", "In a classical Monte Carlo (UppASD) the cooled state orders at 73 K, against 186 K in mean field. Since that state isn't the collinear order that was calculated, neither of its temperatures is given as a value. Couplings from small turns may not hold so far from the calculated order, so they suggest only that turning some spins would lower it. The order's stiffness depends on distant couplings, which fade out of the model between 7 and 14 Å, so the Monte Carlo's figure is rough.", "The remaining notes are on the crystal's structure and ground state.", "In its magnetic order, a distortion strains the crystal by up to 0.5%, which is averaged out in the structure that is given."]}, "run_times": {"this_property": ["r²SCAN single point (8 atoms, 120 k-points, spin-polarised, light settings): 13 s on 4 vCPUs (Intel Xeon).", "r²SCAN single point with exchange couplings (8 atoms, 900 k-points, spin-polarised): 30 min on 16 vCPUs (Intel Xeon).", "UppASD, classical Heisenberg Monte Carlo temperature scan with the model's ground state and spin waves (2 spins and 192 couplings per cell, supercells of some thousands of spins): 35 s on 16 vCPUs (AMD EPYC).", "Together these used 8.1 vCPU-hours."]}}